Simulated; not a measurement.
{"formula": "BaAg2Zn", "space_group": "R3m", "property": "electric field gradients and quadrupole couplings", "method": {"name": "r²SCAN", "program": "dft", "known_error": "In our tests on 74 crystals, 83 quadrupole couplings of various elements lay typically 10% from the measured ones, and within 25% four times in five, though small ones can be far off."}, "notes": ["The gradients are for atoms at rest. Vzz is the tensor's principal value of largest size. A coupling is the size of eQVzz/h, for the isotope's tabulated quadrupole moment Q (Stone, IAEA, INDC(NDS)-0833, 2021). A site's number counts its element's sites in the structure's order."], "caution": "Some of these results are doubtful; see the notes after them.", "values": {"sites": {"Ba": {"Vzz_1e21_V_per_m2": -6.66, "asymmetry": 0.0, "isotope": "137Ba", "quadrupole_coupling_size_MHz": 38.0, "highest_NQR_line_MHz": 19.0}, "Ag1": {"Vzz_1e21_V_per_m2": 12.4, "asymmetry": 0.0}, "Ag2": {"Vzz_1e21_V_per_m2": 9.45, "asymmetry": 0.0}, "Zn": {"Vzz_1e21_V_per_m2": 7.14, "asymmetry": 0.0, "Vzz_axis": "along c", "isotope": "67Zn", "quadrupole_coupling_size_MHz": 21.1, "highest_NQR_line_MHz": 6.32}}}, "structure": {"cell": {"a": 4.659, "c": 16.9}, "sites": [["Ba", "3a", 0, 0, 0], ["Ag", "3a", 0, 0, 0.1955], ["Ag", "3a", 0, 0, 0.4869], ["Zn", "3a", 0, 0, 0.8028]], "relaxed_in": "r²SCAN", "starting_structure": "a calculated one from the Alexandria database"}, "ground_state": {"method": "r²SCAN", "program": "dft", "energy_above_hull_meV_per_atom": 61, "magnetic_order": "none"}, "notes_on_the_results": {"notes": ["At Ba, Ag1 and Ag2, a coarser mesh of k-points may change the gradient by up to a quarter, or by 0.04 × 10²¹ V/m² where it is small.", "The remaining notes are on the crystal's structure and ground state.", "Another structure of this formula, one from OQMD in space group R-3m, lies 15 meV per atom below the crystal."]}, "run_times": {"this_property": ["r²SCAN single point with electric field gradients, 2 runs (4 atoms): 28 s (4,500 k-points) and 39 s (12,348 k-points) on 16 vCPUs (Intel Xeon)."]}}